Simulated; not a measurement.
{"formula": "Pt(NH3)2Cl2", "space_group": "P-1", "property": "Bader charges", "method": {"name": "r²SCAN+rVV10, with Bader's analysis of the density", "program": "our DFT code", "known_error": "In our tests on over 100 crystals, our DFT code's and VASP's mean charges of an element differed by 0.01 e in the median, and by about 0.3 e at most, in perchlorates, where our DFT code's match a calculation with all the electrons."}, "notes": ["A Bader charge is not an oxidation state: in a salt it's usually smaller, and in an alloy it also counts how the atoms share the space.", "Our own script averages the atoms' charges, and gives any maximum of the density on a bond between two like atoms of a non-metal or metalloid to those atoms.", "The values leave out spin–orbit coupling."], "caution": "The crystal's structure or ground state is in some doubt; see the notes after the results.", "structure": {"cell": {"a": 6.207, "b": 6.444, "c": 6.675, "alpha": 69.31, "beta": 83.55, "gamma": 87.45}, "sites": [["Pt", "2i", 0.0292, -0.009, 0.2477], ["N", "2i", 0.1326, 0.2966, 0.6977], ["N", "2i", 0.2553, 0.8347, 0.7842], ["H", "2i", 0.0264, 0.4163, 0.7161], ["H", "2i", 0.2118, 0.3539, 0.546], ["H", "2i", 0.2376, 0.6839, 0.9053], ["H", "2i", 0.2433, 0.2758, 0.8053], ["H", "2i", 0.305, 0.8074, 0.6439], ["H", "2i", 0.3793, 0.9138, 0.8158], ["Cl", "2i", 0.2136, 0.318, 0.184], ["Cl", "2i", 0.3503, 0.787, 0.2958]], "relaxed_in": "r²SCAN+rVV10", "starting_structure": "a calculated one from the Materials Cloud three-dimensional crystals database, as copied in the data set Massive Atomic Diversity"}, "values": {"mean_charges_e": {"Pt": 0.66, "N": -1.08, "H": 0.44, "Cl": -0.58}, "mean_basin_volumes_Å3": {"Pt": 19.5, "N": 13.3, "H": 3.3, "Cl": 29.2}}, "ground_state": {"method": "r²SCAN+rVV10", "program": "our DFT code", "energy_above_hull_meV_per_atom": 44, "magnetic_order": "none"}, "notes_on_the_results": {"notes": ["The remaining notes are on the crystal's structure and ground state.", "In our tests on crystals of molecules, so narrow a gap in r²SCAN+rVV10 was typically 25 to 40% narrower than HSE06's."]}, "run_times": {"this_property": ["Our DFT code, r²SCAN+rVV10 single point with Bader charges (22 atoms, 150 k-points): 13 s on 16 vCPUs (AMD EPYC)."]}}